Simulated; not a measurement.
{"step": "a step that breaks La17–O85, La19–O168, La20–O126, La20–H197, La28–H196, La31–H196 and La34–O62 and forms La19–O177, La20–O73, La20–H196, La28–O85, La31–H197, La34–O126 and La35–H196, which the search gave in place of the O vacancy + H₂ → 2 H on its cations", "site": "a vacancy of O", "place": "6.1 Å into the amorphous La₂O₃ from interface 1, amorphous La₂O₃ under amorphous SiO₂", "stack": "amorphous La₂O₃ on amorphous SiO₂", "model": "The clean cell has 195 atoms and is 11.0 × 11.0 Å in the plane. It repeats 13 Å of amorphous La₂O₃ and 13 Å of amorphous SiO₂, with no vacuum. The periodic stack has 13 Å of amorphous La₂O₃ and 13 Å of amorphous SiO₂, with two abrupt interfaces and no hydrogen. Both glasses were melted and quenched together, with walls to keep their cations from mixing, on the learned potential NEP89, and then annealed on the learned potential PET-MAD, while a restraint kept the layers from polarising along the normal. This one was chosen from 8 that r²SCAN relaxed, by their energies, gaps, built-in fields and odd coordinations. r²SCAN aged it by keeping whichever of 280 local disturbances lowered it, and relaxed its atoms and its period at a fixed area. It is one model of many possible local structures.", "method": "Plane-wave PAW DFT in our DFT code, with waves that fade out about a cutoff of 510 eV and end at 561, the one k-point (¼, ¼, ¼) and 0.01 eV of Gaussian smearing. A model of springs sketched routes for this step, with its possible partners and the sides from which they meet. PET-MAD and another learned potential followed those, and proposed 2 routes. The meta-GGA r²SCAN took a single point at each one's top, and relaxed the ends of each, with all atoms free in a fixed lattice. It ran a climbing-image nudged elastic band of five inner images on 1 of them. That path dipped under an end, so it was run again from the dip. The screened hybrid HSE06 then relaxed that route's ends and band again. The values in the double range-separated hybrid HISS are single points on HSE06's structures. The values in r²SCAN+rVV10 and the GGA RPBE are single points on r²SCAN's structures. The periodic images of each stage's fitted dipole are removed by this study's own model of layered dielectrics. Every functional's start, top and end were solved with a search for lower electronic states. This is one step at one site of one model, and another mechanism can be lower. The energies have no vibrations, tunnelling or temperature.", "known_errors": "Against 10 measured activation energies of H₂'s reaction with dangling bonds and of the H's loss, with zero-point terms, HSE06 was 0.35 eV off on average (16% of their size). That missed our marks, but beat predicting no change between like cases. The others' mean misses were: HISS 0.36 eV (17%), r²SCAN 0.39 eV (18%). At the Si and Ge of a channel, its barriers counted from H₂ in the gas were on average 0.33 eV too low (21%), and its energies to free an H atom 0.48 eV too high (18%). Some of the measured barriers count from H₂ dissolved in the oxide, which could move that first error by 0.1 eV (6%) either way. Those are all in Si, SiGe, SiC or SiO₂, and no other material's, passivant's or step's energy was checked. In 162 cases drawn at random, a wider search from another seed found a top over 0.1 eV lower in r²SCAN for 11, by up to 1.05 eV (65% of its barrier). In 124 cases, VASP's r²SCAN barrier on the same structures differed by 0.01 eV on average (0.9%). A site alone was relaxed once from the clean stack's structure, with no search for lower forms. ", "notes": ["The path was begun for the named step, so a more direct one between these ends can be much lower.", "In HSE06 and r²SCAN the step between the relaxed ends differs from its name, as H196–H197 is parted at both ends.", "In HSE06 an atom over 5 Å away moves by over 0.4 Å between the ends, so the energies may include a change in the stack itself.", "The two paths differ in whether La19–O168, La20–O126, La28–H196 and La20–O73 change, so some of the functionals' spread may come from that.", "In r²SCAN and r²SCAN+rVV10 the top is lower with more unpaired spins than the path had, and has that state's energy, without a relaxation of its own."], "conventions": "The reaction energy is the end's less the start's. Each is this route's own local minimum, with the reactants or the products side by side, and their lowest form can lie well under it. Atoms keep their numbers in the clean stack, but for added ones and the site's own H, which follow those, and z runs across the layers. Each near atom is given in one periodic image, so a bond may cross the cell's edge. An IAO charge is an atom's charge in our DFT code's intrinsic atomic orbitals.", "bonds_in_HSE06": {"broken": ["La17–O85", "La19–O168", "La20–O126", "La20–H197", "La28–H196", "La31–H196", "La34–O62"], "formed": ["La19–O177", "La20–O73", "La20–H196", "La28–O85", "La31–H197", "La34–O126", "La35–H196"]}, "barrier_eV": {"HSE06": 2.4, "HISS": 2.5, "r²SCAN": 2.43, "r²SCAN+rVV10": 2.39}, "reverse_barrier_eV": {"HSE06": 2.6, "HISS": 2.72, "r²SCAN": 2.54, "r²SCAN+rVV10": 2.5}, "reaction_energy_eV": {"HSE06": -0.2, "HISS": -0.22, "r²SCAN": -0.12, "r²SCAN+rVV10": -0.1}, "agreement_of_the_functionals": {"spread_of_the_barrier": "0.13 eV, or 5% of HSE06's barrier", "all_give_the_reaction_energy_one_sign": true}, "paths": {"HSE06": {"distance_along_it_angstrom": [0.0, 1.94, 3.75, 5.42, 7.78, 10.22, 12.67], "uncorrected_energy_eV": [0.0, 0.16, 1.56, 2.4, 0.21, 0.01, -0.2], "lengths_angstrom": {"La17–O85": [2.67, 3.3, 3.66, 3.82, 3.54, 2.75, 3.93], "La18–H196": [2.44, 2.42, 2.28, 2.5, 2.45, 2.39, 2.47], "La19–O168": [2.63, 3.28, 3.3, 3.38, 3.34, 2.64, 3.28], "La19–O177": [3.37, 2.68, 2.68, 2.63, 2.65, 3.36, 2.67], "La20–O73": [3.21, 2.87, 2.82, 2.89, 2.78, 3.25, 2.73], "La20–O126": [2.48, 2.83, 2.74, 2.71, 2.84, 2.49, 3.17], "La20–H196": [4.16, 4.83, 5.1, 4.64, 2.62, 2.4, 2.45], "La20–H197": [2.38, 2.49, 3.87, 5.2, 5.08, 3.93, 3.21], "La28–O85": [3.75, 3.15, 2.82, 2.73, 2.93, 3.67, 2.63], "La28–H196": [2.7, 2.66, 2.48, 3.2, 4.58, 5.3, 5.85], "La31–H196": [2.66, 3.2, 3.72, 3.41, 2.93, 4.16, 4.8], "La31–H197": [3.83, 3.19, 2.76, 3.31, 3.6, 2.61, 2.49], "La34–O62": [2.56, 3.3, 3.2, 3.25, 3.29, 2.57, 3.41], "La34–O126": [3.24, 2.57, 2.59, 2.55, 2.56, 3.23, 2.48], "La35–H196": [3.38, 3.09, 3.28, 2.64, 2.57, 2.5, 2.65], "H196–H197": [2.64, 2.55, 1.45, 0.76, 2.66, 2.65, 2.46]}}, "r²SCAN": {"distance_along_it_angstrom": [0.0, 1.74, 3.54, 5.17, 7.47, 9.7, 12.16], "uncorrected_energy_eV": [0.0, 0.18, 1.7, 2.44, 0.35, 0.01, -0.12], "lengths_angstrom": {"La17–O85": [2.72, 3.19, 3.63, 3.77, 3.5, 2.69, 3.9], "La18–H196": [2.48, 2.4, 2.32, 2.55, 2.46, 2.39, 2.5], "La19–O177": [3.29, 2.89, 2.77, 2.77, 2.83, 3.28, 2.75], "La20–H196": [3.99, 4.77, 5.11, 4.84, 2.82, 2.38, 2.47], "La20–H197": [2.4, 2.5, 3.97, 5.36, 5.23, 4.15, 3.11], "La28–O85": [3.68, 3.24, 2.86, 2.79, 2.99, 3.71, 2.66], "La31–H196": [2.66, 3.21, 3.77, 3.64, 2.75, 3.9, 4.78], "La31–H197": [4.13, 3.07, 2.82, 3.55, 3.86, 2.71, 2.49], "La34–O62": [2.6, 2.96, 3.03, 3.01, 2.99, 2.6, 3.22], "La34–O126": [3.26, 2.76, 2.67, 2.66, 2.72, 3.25, 2.58], "La35–H196": [3.1, 3.22, 3.29, 2.74, 2.57, 2.48, 2.65], "H196–H197": [2.68, 2.48, 1.32, 0.76, 2.6, 2.63, 2.44]}}}, "hydrogen's_vibrations_in_r²SCAN": {"moving_atoms_with_all_others_held": ["H196", "H197"], "harmonic_modes_per_cm": {"start": [333, 520, 645, 901, 954, 1113], "top": ["789i", 177, 462, 533, 866, 4058], "end": [462, 710, 754, 819, 956, 1033]}, "zero_point_energy_to_add_eV": {"barrier": {"H": 0.101, "D": 0.071}, "reverse_barrier": {"H": 0.084, "D": 0.06}, "reaction_energy": {"H": 0.017, "D": 0.012}}}, "rates": {"about": "Estimates as (kT/h) exp(−barrier/kT), with any zero-point term above, and with no entropy or tunnelling. They are for atoms that already lie as at that end, so the supply of a reactant isn't in them. A barrier under 0.15 eV has none, nor has a path with no top between its ends, or an end that is held or that lies over a dip. The isotope ratio is from the harmonic partition functions of the modes above. An error of 0.1 eV is a factor of 18 at 125 °C, and of 6 at 400 °C.", "forward at 125 °C": {"log10_per_second": {"HSE06": -18.7, "HISS": -20.0, "r²SCAN": -19.1, "r²SCAN+rVV10": -18.6}, "spread_in_decades": 1.6, "rate_over_that_with_D_for_every_moving_H": 0.4}, "forward at 400 °C": {"log10_per_second": {"HSE06": -5.6, "HISS": -6.3, "r²SCAN": -5.8, "r²SCAN+rVV10": -5.5}, "spread_in_decades": 0.9, "rate_over_that_with_D_for_every_moving_H": 0.7}, "reverse at 125 °C": {"log10_per_second": {"HSE06": -21.1, "HISS": -22.6, "r²SCAN": -20.3, "r²SCAN+rVV10": -19.8}, "spread_in_decades": 3.2, "rate_over_that_with_D_for_every_moving_H": 0.4}, "reverse at 400 °C": {"log10_per_second": {"HSE06": -6.9, "HISS": -7.8, "r²SCAN": -6.5, "r²SCAN+rVV10": -6.2}, "spread_in_decades": 1.8, "rate_over_that_with_D_for_every_moving_H": 0.7}}, "electrons_in_HSE06": {"gap of amorphous La₂O₃, eV": 4.72, "start": {"iao_charges": {"H196": -0.35, "H197": -0.3, "La18": 1.03, "La35": 1.06, "La20": 1.15, "La31": 1.15}, "localised orbitals over the valence edge of amorphous La₂O₃": [{"eV": 0.26, "spin": "both", "filling": 1.0, "largest_shares": {"H196": 0.35, "H197": 0.16, "O85": 0.09}}, {"eV": 5.22, "spin": "both", "filling": 0.0, "largest_shares": {"H197": 0.12, "La18": 0.07, "H196": 0.07, "La31": 0.07}}]}, "top": {"iao_charges": {"H196": -0.01, "H197": 0.05, "La18": 0.78, "La35": 0.9, "La20": 1.06, "La31": 1.06}, "localised orbitals over the valence edge of amorphous La₂O₃": [{"eV": 3.44, "spin": "both", "filling": 1.0, "largest_shares": {"La18": 0.2, "La20": 0.15, "H196": 0.15, "La35": 0.13}}, {"eV": 4.95, "spin": "both", "filling": 0.0, "largest_shares": {"La18": 0.07, "La21": 0.06, "La20": 0.05, "La9": 0.04}}]}, "end": {"iao_charges": {"H196": -0.29, "H197": -0.32, "La18": 1.02, "La35": 1.03, "La20": 1.15, "La31": 1.13}, "localised orbitals over the valence edge of amorphous La₂O₃": [{"eV": 0.31, "spin": "both", "filling": 1.0, "largest_shares": {"H196": 0.36, "H197": 0.16, "O178": 0.06}}]}}, "ends_in_HSE06": {"start": [{"atom": "H196", "bonds_angstrom": {"La18": 2.444, "La31": 2.66, "La28": 2.697}, "bond_angles_degrees": [88.8, 112.6, 134.0]}, {"atom": "H197", "bonds_angstrom": {"La18": 2.372, "La20": 2.383, "La35": 2.476}, "bond_angles_degrees": [106.8, 112.7, 139.5]}, {"atom": "La18", "bonds_angstrom": {"O88": 2.29, "H197": 2.372, "O134": 2.391, "H196": 2.444, "O58": 2.446, "O71": 2.6}}, {"atom": "La35", "bonds_angstrom": {"O87": 2.285, "O79": 2.349, "O139": 2.393, "H197": 2.476, "O47": 2.489, "O71": 2.571}}, {"atom": "La20", "bonds_angstrom": {"O146": 2.29, "O89": 2.374, "H197": 2.383, "O126": 2.482, "O178": 2.633, "O88": 2.635}}, {"atom": "La31", "bonds_angstrom": {"O142": 2.363, "O70": 2.369, "O85": 2.413, "O126": 2.452, "O45": 2.628, "H196": 2.66}}], "end": [{"atom": "H196", "bonds_angstrom": {"La20": 2.454, "La18": 2.469, "La35": 2.647}, "bond_angles_degrees": [95.9, 96.0, 125.3]}, {"atom": "H197", "bonds_angstrom": {"La18": 2.454, "La31": 2.493, "La35": 2.555}, "bond_angles_degrees": [98.9, 123.1, 134.4]}, {"atom": "La18", "bonds_angstrom": {"O88": 2.32, "O134": 2.333, "O58": 2.429, "H197": 2.454, "O71": 2.459, "H196": 2.469}}, {"atom": "La35", "bonds_angstrom": {"O87": 2.281, "O79": 2.382, "O139": 2.401, "O47": 2.499, "H197": 2.555, "O71": 2.606, "H196": 2.647}}, {"atom": "La20", "bonds_angstrom": {"O146": 2.398, "O89": 2.401, "O178": 2.429, "H196": 2.454, "O88": 2.476, "O73": 2.725}}, {"atom": "La31", "bonds_angstrom": {"O142": 2.383, "O70": 2.386, "O126": 2.408, "H197": 2.493, "O85": 2.533, "O45": 2.593}}]}, "near_atoms_in_HSE06_angstrom": {"start": {"H197": [-1.12, 2.95, -0.3], "H196": [0.1, 0.86, 0.74], "O85": [-0.94, -1.46, 2.03], "La28": [2.51, -0.18, 1.34], "La23": [-1.12, -2.48, -0.26], "O71": [0.05, 1.58, -2.45], "La18": [1.23, 2.69, -0.42], "O79": [-2.81, -0.98, -0.89], "La35": [-2.34, 1.21, -1.58], "La31": [-1.6, 0.73, 2.78], "O134": [2.87, 2.17, 1.25], "La2": [0.12, -0.58, -3.61], "O139": [-2.27, -0.16, -3.54], "O142": [-3.63, -0.43, 2.43], "O146": [-1.35, -4.17, 1.92], "O177": [1.88, -1.09, 3.61], "O73": [-0.03, -4.44, -0.72], "O88": [1.06, 4.37, 1.14], "O70": [-0.4, 0.67, 4.82], "O126": [-0.96, 3.07, 3.18], "O47": [-4.52, 1.46, -0.42], "La29": [0.86, 3.09, -3.98], "O58": [1.55, 4.39, -2.14], "La20": [-1.55, 4.63, 1.34], "La11": [2.04, -4.82, 0.04], "La17": [-3.06, -2.86, 2.86], "O87": [-3.6, 2.4, -3.07], "La19": [4.29, -3.22, 2.61], "O45": [-3.25, 1.35, 4.74], "O89": [-3.53, 3.64, 2.21], "La1": [-0.09, 2.98, 5.21], "O178": [-3.52, 4.85, -0.39], "O75": [-1.0, 4.7, -4.0], "La32": [-3.59, 1.12, -5.08], "La10": [-3.21, 4.71, -2.93], "O62": [4.8, 2.96, 4.12], "O168": [4.28, 5.47, 1.35], "La34": [-3.83, 3.88, 4.43]}, "top, those over 0.1 Å from the start": {"H197": [0.0, 0.0, 0.0], "H196": [-0.23, 0.64, -0.34], "O85": [-0.22, -0.98, 1.79], "La28": [2.37, -0.24, 1.32], "La18": [1.07, 2.78, -0.48], "La35": [-2.48, 1.19, -1.59], "O134": [2.35, 2.04, 1.29], "O146": [-1.46, -3.83, 1.83], "O177": [2.18, -1.37, 3.74], "O73": [-0.13, -4.53, -0.65], "O88": [0.93, 4.42, 1.17], "O70": [-0.28, 0.69, 4.74], "O126": [-1.26, 3.23, 3.39], "La20": [-1.59, 4.81, 1.2], "La17": [-3.3, -2.91, 2.95], "La19": [4.08, -2.94, 2.84], "O89": [-3.61, 4.11, 2.21], "O178": [-3.45, 4.97, -0.44], "La10": [-3.32, 4.71, -2.95], "O62": [4.61, 2.59, 4.03], "O168": [4.15, 5.12, 1.18], "La34": [-3.47, 3.99, 4.42]}, "end, those over 0.1 Å from the start": {"H197": [-1.1, 1.81, 0.55], "H196": [-1.31, 3.63, -1.09], "O85": [-0.16, -0.97, 1.67], "La28": [2.34, -0.27, 1.29], "La23": [-1.06, -2.31, -0.26], "La18": [0.91, 2.75, -0.49], "La35": [-2.42, 1.27, -1.56], "O134": [2.25, 2.01, 1.28], "O142": [-3.56, -0.51, 2.41], "O146": [-1.49, -3.8, 1.78], "O177": [2.15, -1.4, 3.72], "O73": [-0.12, -4.41, -0.62], "O88": [0.79, 4.42, 1.12], "O70": [-0.29, 0.6, 4.75], "O126": [-1.26, 3.07, 3.47], "O47": [-4.61, 1.51, -0.37], "La20": [-1.62, 4.96, 0.95], "La17": [-3.34, -2.93, 2.92], "La19": [4.07, -3.0, 2.78], "O89": [-3.52, 4.08, 2.13], "La1": [-0.03, 2.91, 5.31], "O178": [-3.58, 5.03, -0.48], "O75": [-1.0, 4.77, -4.07], "O62": [4.53, 2.52, 3.99], "O168": [4.05, 5.09, 1.28], "La34": [-3.4, 3.96, 4.36]}}, "other_routes_in_r²SCAN": ["Its end relaxed to quite another structure."], "run_times": ["r²SCAN relaxation in our DFT code (195 atoms): 94 s on 16 vCPUs (AMD EPYC).", "r²SCAN single point with a search for lower states in our DFT code, 6 runs (194 to 196 atoms): 114 to 2,223 s each on 16 vCPUs (AMD EPYC, Intel Xeon).", "sketches of the reaction's routes from a model of springs: 3 s on 2 vCPUs (AMD EPYC).", "searches for saddles and their ends with a learned potential, and not DFT (196 atoms): 18 s on one shared H100.", "search of the reaction's routes with the learned potential PET-MAD (196 atoms): 495 s on 16 vCPUs (AMD EPYC).", "r²SCAN single point in our DFT code, 2 runs (196 atoms): 68 to 77 s each on 16 vCPUs (AMD EPYC, AMD EPYC 9755).", "r²SCAN relaxation of a reaction's end in our DFT code, 8 runs (194 to 196 atoms): 136 to 531 s each on 16 vCPUs (AMD EPYC, Intel Xeon, Intel Xeon 6975P-C, Intel Xeon Platinum 8488C).", "r²SCAN elastic band in our DFT code, 2 runs (196 atoms): 1,018 to 2,324 s each on 16 vCPUs (AMD EPYC, Intel Xeon).", "HSE06 relaxation in our DFT code (195 atoms): 438 s on 16 vCPUs (AMD EPYC).", "HSE06 single point with a search for lower states in our DFT code (195 atoms): 28 s on one H200.", "HSE06 relaxation of a reaction's end in our DFT code, 2 runs (194 to 196 atoms): 369 to 373 s each on 16 vCPUs (AMD EPYC).", "HSE06 relaxation of a reaction's end in our DFT code (196 atoms): 19 s on one H100.", "HSE06 elastic band in our DFT code (196 atoms): 4,258 s on 32 vCPUs (Intel Xeon).", "HSE06 single point with a search for lower states in our DFT code, 5 runs (194 to 196 atoms): 535 to 3,273 s each on 32 vCPUs (AMD EPYC, Intel Xeon).", "HISS single point with a search for lower states in our DFT code, 5 runs (194 to 196 atoms): 634 to 2,696 s each on 32 vCPUs (AMD EPYC, Intel Xeon).", "HISS single point with a search for lower states in our DFT code (195 atoms): 43 s on one H200.", "RPBE single point with a search for lower states in our DFT code, 6 runs (194 to 196 atoms): 123 to 1,520 s each on 16 vCPUs (AMD EPYC, Intel Xeon, Intel Xeon 6975P-C).", "r²SCAN+rVV10 single point with a search for lower states in our DFT code, 6 runs (194 to 196 atoms): 134 to 839 s each on 16 vCPUs (AMD EPYC, AMD EPYC 9755, Intel Xeon Platinum 8375C).", "r²SCAN displacements of hydrogen in our DFT code, 3 runs (196 atoms): 309 to 543 s each on 16 vCPUs (AMD EPYC, AMD EPYC 9755)."]}